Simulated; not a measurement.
{"formula": "YPd5Ga7", "space_group": "Imm2", "property": "optical response and colour of a metal", "method": {"name": "r²SCAN", "program": "dft", "known_error": "In our tests on 21 metals, its reflectance near 633 nm missed the measured one by 4 percentage points in the median, but by 19 to 28 in copper, TiN and AuAl₂, and in an earlier test by 38 in VN."}, "notes": ["The spectrum is that of independent particles, without local fields or spin–orbit coupling. The free electrons' damping isn't calculated, but taken as 0.1 eV. The transitions between bands are smeared by 0.1 eV, and their lifetimes, which would smooth peaks and dips, are left out.", "A reflectance is a flat surface's at normal incidence, and the colour is that of its mirror reflection in daylight. They and ε are means over polarisations. The film is free-standing and has that mean ε, and the sunlight is AM1.5G. The sphere is far smaller than the wavelength, and a value for a range is a mean over photon energy.", "The lowest plasmon is taken as the first energy at which ε₁ rises through zero with an ε₂ under 2, or under 5 if that zero is sharp. The strongest peak of energy loss can lie far higher. Over 8 eV ε₁ often grazes zero, so the plasmon can be many eV wide, and another zero could have counted. Its energy hasn't been tested against measurement."], "values": {"unscreened_plasma_energy_of_free_electrons_eV": 3.25, "least_unscreened_plasma_energy_over_polarisations_eV": 2.42, "polarisation_of_plasmon_and_onset": "along c", "lowest_plasmon_eV": 14.65, "interband_onset_eV": null, "reflectance_percent": {"450 nm": 50, "550 nm": 53, "633 nm": 58, "650 nm": 59}, "permittivity_at_633_nm": {"ε1": -4.8, "ε2": 17}, "interband_ε2": {"0.5 eV": 97, "0.75 eV": 78, "1 eV": 47, "1.25 eV": 31, "1.5 eV": 24, "2 eV": 17, "3 eV": 13, "5 eV": 8.5}, "plasmonic_quality_−ε1/ε2_at_633_nm": 0.28, "colour_CIELAB": {"L*": 78, "a*": 3, "b*": 4, "C*": 5}, "sunlight_absorbed_by_an_opaque_piece_percent": 38, "daylight_through_a_10_nm_film_percent": 28, "width_of_hyperbolic_range_eV": 0.0, "absorption_of_a_small_sphere_in_water_um2_per_um3": {"400 to 700 nm": 17, "700 to 1350 nm": 4.6}, "mean_interband_ε2_from_800_to_2500_nm": 53}, "structure": {"cell": {"a": 5.466, "b": 9.098, "c": 8.53}, "sites": [["Y", "2a", 0, 0, 0], ["Pd", "2b", 0, 0.5, 0.2689], ["Pd", "8e", 0.2488, 0.2702, 0.7482], ["Ga", "2a", 0, 0, 0.365], ["Ga", "2a", 0, 0, 0.6556], ["Ga", "2b", 0, 0.5, 0.7398], ["Ga", "4d", 0, 0.3075, 0.4885], ["Ga", "4d", 0, 0.3443, 0.0152]], "relaxed_in": "r²SCAN", "starting_structure": "a calculated one from the Alexandria database"}, "ground_state": {"method": "r²SCAN", "program": "dft", "energy_above_hull_meV_per_atom": 81, "magnetic_order": "none"}, "notes_on_the_results": {"notes": ["The free electrons' plasma energy is 3.25 eV (2.7 along a, 2.4 along b and 4.3 along c). The plasmon is given for light polarised along c, where the crystal conducts best. With the transitions between bands, the lowest plasmon lies at 14.65 eV, where that polarisation's ε₁ rises through zero and ε₂, with the free electrons' part, is 0.88.", "For light polarised along c, the ε₂ of the transitions between bands is already over 1 at 0.3 eV, the lowest energy that is looked at, so no onset is given. A clear window, in which it stays under 1 just above the plasmon, is looked for only where the plasmon lies under 5 eV.", "At 633 nm, depending on the polarisation, it reflects 56% along a, 57% along b and 63% along c, a contrast of 7 points.", "The absorption of a small sphere of it in water has no strong, clear peak between 0.5 and 5 eV, but rises to 60 μm² per μm³ by 5 eV. The sphere's plasmon needs ε₁ near −3.5 and a small ε₂.", "From 1.30 eV to 1.74 eV, ε₁ is negative for one polarisation and positive for another, and that is the widest of several such stretches. But to count as hyperbolic it has to be larger in size than ε₂ in both, and no such range is 0.05 eV wide. Within that stretch it comes nearest at 1.53 eV, where ε is 2.6 + 24i along a, −12 + 25i along b and −17 + 23i along c."]}, "run_times": {"this_property": ["r²SCAN single point with independent-particle optics (13 atoms, 288 k-points, 144-point k-mesh for the optics, 192 bands, k·p interpolation between the k-points): 4.8 min on 4 vCPUs (Intel Xeon)."]}}